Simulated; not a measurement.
{"subject": "A step of wet etching: the Si–N bond of SiH(OH)₂–NHSiH₃, attacked in water by OH⁻ with N(CH₃)₄⁺, with 3 further water molecules", "context": "The cluster is a free molecule that stands for one site of silicon nitride, with no lattice to hold it. The etchant is met in concentrated TMAH. Clusters and etchants are crossed systematically, so this needn't be a workable etch, and one step's rate isn't a film's etch rate.", "cluster_smiles": "O[SiH:1](O)[NH:2][SiH3]", "etchant_smiles": "[OH-:3].C[N+](C)(C)C", "numbered_atoms": "1 is the centre, 2 leaves it, and 3 or an atom like it attacks. Protons on N, O, S and halogens are free to move, so the names are of the starting forms.", "total_charge": 0, "method": {"search": "A learned potential (OrbMol-v2), with a correction for the solvent that we fitted to DFT, searched at random for the complexes, intermediates and saddles, with protons passing directly or by way of the other molecules. It kept only paths on which the named etchant breaks the named bond, though a water may bind the centre too, and which leave the cluster's other bonds whole. So an attack by another of the molecules, on another bond or on a capping group may be faster. Most of that search ran on a quicker network that we taught to copy the potential, which then refined the lowest. All structures are closed shells, so no path by way of radicals, or of the solid's own electrons and holes, was searched.", "structures_and_vibrations": "B3LYP-D4 in PySCF, in a C-PCM continuum of water with SMD's radii (but at least 2 Å for metals), then converged the lowest candidates, followed each saddle downhill to both its ends by relaxations in short steps, and gave the vibrations, by differences of its forces. Its basis is def2-SVP on H to F, and def2-TZVP on heavier atoms without the main groups' f functions, with diffuse functions on N, chalcogens and halogens. Every structure, vibration and energy here is from DFT or beyond. ", "energies": "Final energies are single points by PySCF, in the def2-TZVPD basis with density fitting, in SMD's continuum of water at 25 °C, with SMD18's radii for Br and I and at least 2 Å for each metal. Elements past Kr have def2's scalar-relativistic core potentials, and there is no other relativity, no spin–orbit coupling and no counterpoise correction. The second continuum is C-PCM, with 1.2 times the van der Waals radii (1.32 Å for H, and at least 2.4 Å for metals) and no surface tensions. The values in a vacuum are on the same structures. There most ions with two or more negative charges don't bind their last electrons, which only the basis holds in. CCSD(T) is a composite estimate of its basis limit in a vacuum, with ωB97M-V's solvation energy added: Hartree–Fock in quadruple zeta, MP2's correlation extrapolated from triple and quadruple zeta (both by PySCF), and Psi4's DLPNO-CCSD(T) less its local MP2 in triple zeta, with its normal cut-offs, but for a tight one on pairs and looser ones on triples. The bases are jun-cc-pV(n+d)Z for H, B to F and Al to Cl, cc-pwCVnZ for the d block, and aug-cc-pwCVnZ less its highest diffuse shell for the heavier p block, with core potentials from Cu on. The d block's outer cores and the heavier p block's d shells are correlated, and other cores are frozen. On 14 small reactions of ours, the local approximation was 0.014 eV (0.6% of their mean size) from canonical CCSD(T) on average, and at most 0.04 eV (3%), and bound every complex a little too weakly.", "charges_and_bond_orders": "Charges, Wiberg's bond orders (both in intrinsic atomic orbitals) and frontier levels are ωB97M-V's in SMD. Atoms are numbered by their lines in that point's own structure, and angles are in degrees.", "free_energies": "A free energy adds to each method's energy the zero-point and thermal terms of a rigid rotor and harmonic oscillator, with Grimme's free-rotor entropy for soft modes, at 1 mol/L. Each state is the lowest arrangement that was found for it, with no symmetry number or entropy of conformers, so values are for one bond. Changes of conformer and of hydrogen bonds, the moves of protons away from an intermediate's centre or within the reactants' and products' complexes, and a metal's uptake of water are all taken to be fast.", "barriers_and_rates": "The barrier is the largest rise in free energy along the path, from the separate reactants, their complex, or any intermediate that is reached before that rise's top. B3LYP-D4, with estimated thermal terms, judges which minima off the path are so reached. But where such a minimum seemed deep enough to raise the barrier, and its way in lay within about 30 kJ/mol of that top, ωB97M-V at 25 °C settles it for all methods. Every method's barrier is along the path that is lowest by ωB97M-V, which needn't be its own lowest. Rates are Eyring's, with no tunnelling or recrossing. The continuum is that of pure water at 25 °C at every temperature, which is a rough stand-in for a hot or concentrated bath, and its own entropy is counted in the energy. Bringing molecules together costs a gas's entropy here, so a barrier from the separate reactants probably grows too fast with temperature, by roughly 15 kJ/mol in 100 K, and these rates give no reliable activation energy."}, "known_errors": "These calculations missed their check against measurements, in every method. On 31 measured rates of molecules in water, ωB97M-V's barriers are 13 kJ/mol (17%) off on average, which is over a hundredfold in rate. It orders 49 of 53 clearly different pairs of molecules' rates rightly, but its differences are about as far off as the measured ones are large. Against 19 etch rates of Si, Ge and their compounds, each taken as one site's barrier, it's 27 kJ/mol (30%) off, and orders only 16 of 21 clear pairs rightly, so it doesn't predict selectivities. Its 22 activation energies are 30 kJ/mol (51%) too low on average. No molecule tested an oxidation, fluoride's attack on Si, or any bond of Si or Ge but Si–O, and nothing tested HfO₂, ZrO₂, a low-k film or any III–V compound but AlN. For Si–N bonds, ωB97M-V's barriers are 38 kJ/mol (40%) too low on average against six etch rates of silicon nitride, and they wrongly make it faster than silica in dilute HF. Water's own path also runs in such a bath, so a barrier above water's doesn't mean that this etchant slows the step. In our own tests, three new searches in place of the one, with an earlier and less thorough way of following them up, moved 102 barriers by 4 kJ/mol (6%) on average, 13 of them by over 10, and by at most 26. Converging and vibrating the structures again in a triple-zeta basis on every atom moved 21 smaller cases' barriers by 1.2 kJ/mol (1.4%) on average, and by at most 4. The forces leave out the grid's response. Adding it, on a finer grid, moved 34 structures' free energies by 0.3 kJ/mol on average (0.4% of a typical barrier), and by at most 3.", "separate_reactants": {"about": "The zero of every level is the cluster alone at 1 mol/L, and the etchant together with its waters at 1 mol/L, each in the continuum. That leaves out the coming together of C₄H₁₂N⁺ and OH⁻ from a dilute bath, whose free energy is +6 kJ/mol by ωB97M-V at 1 mol/L, from three waters round each.", "cluster": {"centre": "Si2", "centre's_charge": 1.65, "centre's_neighbours": [{"atoms": "Si2–N4", "group": "NH(Si), which leaves", "length_ang": 1.708, "bond_order": 0.79, "charge": -1.21, "hydrogen_bonds_accepted": 0}, {"atoms": "Si2–O1", "group": "OH", "length_ang": 1.649, "bond_order": 0.76, "charge": -0.91, "hydrogen_bonds_accepted": 0, "angle_from_the_leaving_atom": 112}, {"atoms": "Si2–O3", "group": "OH", "length_ang": 1.65, "bond_order": 0.73, "charge": -0.92, "hydrogen_bonds_accepted": 0, "angle_from_the_leaving_atom": 103}, {"atoms": "Si2–H7", "group": "H", "length_ang": 1.475, "bond_order": 0.84, "charge": -0.22, "angle_from_the_leaving_atom": 116}], "highest_filled_eV": -9.888, "lowest_empty_eV": 0.871}, "etchant_with_its_waters": {"molecules": "C₄H₁₂N⁺ + OH⁻ + 3 H₂O", "highest_filled_eV": -9.823}}, "mechanism": "associative: the centre takes a new group, and the bond breaks afterwards", "lowest_path_found": [{"point": "the reactants' complex", "molecules": "Si₂H₆NO₂⁻ + C₄H₁₂N⁺ + 4 H₂O", "free_energy_at_25_C_kJ_per_mol": {"ωB97M-V": -20.0, "PBE0-D3(BJ)": -22.2, "r²SCAN-D4": -23.3, "LC-ωPBE-D3(BJ)": -18.1, "ωB97M-V in C-PCM": -25.9}, "energy_without_thermal_terms_by_ωB97M-V_kJ_per_mol": -80.8, "centre": "Si2", "centre's_charge": 1.59, "centre's_neighbours": [{"atoms": "Si2–N4", "group": "NH(Si), which leaves", "length_ang": 1.736, "bond_order": 0.72, "charge": -1.21, "hydrogen_bonds_accepted": 0}, {"atoms": "Si2–O1", "group": "OH", "length_ang": 1.659, "bond_order": 0.72, "charge": -0.94, "hydrogen_bonds_accepted": 0, "angle_from_the_leaving_atom": 103}, {"atoms": "Si2–O3", "group": "O", "length_ang": 1.6, "bond_order": 0.92, "charge": -1.03, "hydrogen_bonds_accepted": 3, "angle_from_the_leaving_atom": 113}, {"atoms": "Si2–H16", "group": "H", "length_ang": 1.495, "bond_order": 0.8, "charge": -0.27, "angle_from_the_leaving_atom": 109}]}, {"point": "saddle 1", "what": "Between the two ends of its descents, Si2–O6 forms.", "unstable_mode_per_cm": "82i", "that_mode_mostly_changes": ["Si2–O6"], "free_energy_at_25_C_kJ_per_mol": {"ωB97M-V": 33.6, "PBE0-D3(BJ)": 34.7, "r²SCAN-D4": 29.2, "LC-ωPBE-D3(BJ)": 37.8, "ωB97M-V in C-PCM": 23.1}, "energy_without_thermal_terms_by_ωB97M-V_kJ_per_mol": -32.0, "centre": "Si2", "centre's_charge": 1.6, "centre's_neighbours": [{"atoms": "Si2–N4", "group": "NH(Si), which leaves", "length_ang": 1.722, "bond_order": 0.75, "charge": -1.2, "hydrogen_bonds_accepted": 0}, {"atoms": "Si2–O1", "group": "OH", "length_ang": 1.683, "bond_order": 0.68, "charge": -0.93, "hydrogen_bonds_accepted": 0, "angle_from_the_leaving_atom": 102}, {"atoms": "Si2–O3", "group": "OH", "length_ang": 1.65, "bond_order": 0.75, "charge": -0.93, "hydrogen_bonds_accepted": 0, "angle_from_the_leaving_atom": 117}, {"atoms": "Si2–O6", "group": "OH", "length_ang": 2.629, "bond_order": 0.14, "charge": -0.91, "hydrogen_bonds_accepted": 2, "angle_from_the_leaving_atom": 78}, {"atoms": "Si2–H16", "group": "H", "length_ang": 1.472, "bond_order": 0.83, "charge": -0.23, "angle_from_the_leaving_atom": 117}]}, {"point": "intermediate 1", "what": "an adduct", "molecules": "Si₂H₈NO₃⁻ + C₄H₁₂N⁺ + 3 H₂O", "free_energy_at_25_C_kJ_per_mol": {"ωB97M-V": -1.9, "PBE0-D3(BJ)": 4.1, "r²SCAN-D4": 2.6, "LC-ωPBE-D3(BJ)": 1.9, "ωB97M-V in C-PCM": -8.2}, "energy_without_thermal_terms_by_ωB97M-V_kJ_per_mol": -75.1, "centre": "Si2", "centre's_charge": 1.57, "centre's_neighbours": [{"atoms": "Si2–N4", "group": "NH(Si), which leaves", "length_ang": 1.746, "bond_order": 0.73, "charge": -1.18, "hydrogen_bonds_accepted": 0}, {"atoms": "Si2–O1", "group": "OH", "length_ang": 1.809, "bond_order": 0.53, "charge": -0.91, "hydrogen_bonds_accepted": 1, "angle_from_the_leaving_atom": 89}, {"atoms": "Si2–O3", "group": "OH", "length_ang": 1.71, "bond_order": 0.65, "charge": -0.88, "hydrogen_bonds_accepted": 1, "angle_from_the_leaving_atom": 120}, {"atoms": "Si2–O6", "group": "OH", "length_ang": 1.807, "bond_order": 0.51, "charge": -0.89, "hydrogen_bonds_accepted": 1, "angle_from_the_leaving_atom": 90}, {"atoms": "Si2–H16", "group": "H", "length_ang": 1.498, "bond_order": 0.8, "charge": -0.27, "angle_from_the_leaving_atom": 123}]}, {"point": "saddle 2", "what": "Between the two ends of its descents, Si2–N4 breaks, H39 moves from O14 to N4 and H40 moves from O6 to O14.", "unstable_mode_per_cm": "1076i", "that_mode_mostly_changes": ["N4–H39", "O14–H39"], "free_energy_at_25_C_kJ_per_mol": {"ωB97M-V": 41.2, "PBE0-D3(BJ)": 36.7, "r²SCAN-D4": 31.4, "LC-ωPBE-D3(BJ)": 42.0, "ωB97M-V in C-PCM": 37.9}, "energy_without_thermal_terms_by_ωB97M-V_kJ_per_mol": -32.0, "centre": "Si2", "centre's_charge": 1.59, "centre's_neighbours": [{"atoms": "Si2–N4", "group": "NH(Si), which leaves", "length_ang": 1.989, "bond_order": 0.46, "charge": -1.07, "hydrogen_bonds_accepted": 1}, {"atoms": "Si2–O1", "group": "OH", "length_ang": 1.704, "bond_order": 0.66, "charge": -0.89, "hydrogen_bonds_accepted": 1, "angle_from_the_leaving_atom": 86}, {"atoms": "Si2–O3", "group": "OH", "length_ang": 1.76, "bond_order": 0.59, "charge": -0.96, "hydrogen_bonds_accepted": 0, "angle_from_the_leaving_atom": 177}, {"atoms": "Si2–O6", "group": "OH", "length_ang": 1.681, "bond_order": 0.71, "charge": -0.94, "hydrogen_bonds_accepted": 0, "angle_from_the_leaving_atom": 91}, {"atoms": "Si2–H16", "group": "H", "length_ang": 1.493, "bond_order": 0.78, "charge": -0.26, "angle_from_the_leaving_atom": 89}], "other_changing_bonds": [{"atoms": "N4–H39", "length_ang": 1.298, "bond_order": 0.43}, {"atoms": "O14–H39", "length_ang": 1.218, "bond_order": 0.43}]}, {"point": "the products' complex", "molecules": "C₄H₁₂N⁺ + SiH₃O₃⁻ + SiH₅N + 3 H₂O", "free_energy_at_25_C_kJ_per_mol": {"ωB97M-V": -41.0, "PBE0-D3(BJ)": -42.8, "r²SCAN-D4": -48.3, "LC-ωPBE-D3(BJ)": -35.8, "ωB97M-V in C-PCM": -42.6}, "energy_without_thermal_terms_by_ωB97M-V_kJ_per_mol": -114.0, "centre": "Si2", "centre's_charge": 1.62, "centre's_neighbours": [{"atoms": "Si2–N4", "group": "NH₂(Si), which leaves", "length_ang": 3.785, "bond_order": 0, "charge": -1.0, "hydrogen_bonds_accepted": 1}, {"atoms": "Si2–O1", "group": "OH", "length_ang": 1.656, "bond_order": 0.74, "charge": -0.96, "hydrogen_bonds_accepted": 0}, {"atoms": "Si2–O3", "group": "O", "length_ang": 1.595, "bond_order": 0.95, "charge": -1.09, "hydrogen_bonds_accepted": 2}, {"atoms": "Si2–O6", "group": "OH", "length_ang": 1.667, "bond_order": 0.69, "charge": -0.96, "hydrogen_bonds_accepted": 0}, {"atoms": "Si2–H16", "group": "H", "length_ang": 1.49, "bond_order": 0.81, "charge": -0.27}]}], "barrier": {"at_25_C_kJ_per_mol": {"ωB97M-V": 61.2, "PBE0-D3(BJ)": 58.8, "r²SCAN-D4": 54.6, "LC-ωPBE-D3(BJ)": 60.1, "ωB97M-V in C-PCM": 63.8}, "range_over_the_methods_kJ_per_mol": 9.2, "that_range_as_percent_of_ωB97M-V's_barrier": 15, "by_ωB97M-V_it_runs": "from the reactants' complex to saddle 2", "its_parts_by_ωB97M-V_kJ_per_mol": {"energy_in_a_vacuum": 53.9, "the_continuum": -5.0, "zero_point_energy": 0.5, "thermal_enthalpy": -8.5, "minus_T_times_entropy": 20.4}, "the_same_rise_by_the_structures'_B3LYP-D4_kJ_per_mol": 79.7}, "rates": [{"celsius": 25, "barrier_by_ωB97M-V_kJ_per_mol": 61.2, "log10_of_the_rate_per_second_with_1_mol_per_L_of_etchant_with_its_parts_together": {"ωB97M-V": 2.1, "PBE0-D3(BJ)": 2.5, "r²SCAN-D4": 3.2, "LC-ωPBE-D3(BJ)": 2.3, "ωB97M-V in C-PCM": 1.6}}, {"celsius": 80, "barrier_by_ωB97M-V_kJ_per_mol": 63.8, "log10_of_the_rate_per_second_with_1_mol_per_L_of_etchant_with_its_parts_together": {"ωB97M-V": 3.4, "PBE0-D3(BJ)": 3.8, "r²SCAN-D4": 4.4, "LC-ωPBE-D3(BJ)": 3.6, "ωB97M-V in C-PCM": 3.0}}], "net_reaction": {"about": "That bond's reaction with the neutral reagent, between separate molecules in the continuum with no explicit water, each at 1 mol/L but for water, which is pure. Against eight measured equilibria, ωB97M-V's net reactions are 28 kJ/mol (109%) too favourable for the four in which HF replaces a borate's OH, and 6 (47%) off on average for the rest.", "smiles": "O + O[SiH](O)N[SiH3] >> N[SiH3] + O[SiH](O)O", "free_energy_at_25_C_kJ_per_mol": {"ωB97M-V": -37.7, "PBE0-D3(BJ)": -35.0, "r²SCAN-D4": -39.5, "LC-ωPBE-D3(BJ)": -34.2, "CCSD(T)": -36.0, "ωB97M-V in C-PCM": -41.7}, "energy_without_thermal_terms_by_ωB97M-V_kJ_per_mol": -22.7}, "other_saddles_or_held_points": {"about": "These are the structures' own B3LYP-D4 energies, with no thermal terms, above the reactants' complex. None is on the paths above.", "list": [{"between": ["the products' complex", "an adduct"], "is_a_saddle": true, "energy_kJ_per_mol": 57.7, "changing_bonds_ang": ["Si–N 2.40"]}, {"between": ["intermediate 1", "an adduct"], "is_a_saddle": true, "energy_kJ_per_mol": 68.0, "changing_bonds_ang": ["N–H 1.28", "O–H 1.24"]}]}, "starts_in_the_search": 8500, "series": ["Si(OH)₂R–NHSiH₃, in which what changes is the group R on the centre", "SiH(OH)₂–NHSiH₃ with each etchant"], "structures_ang": {"the separate cluster": ["O 0.982 -0.563 -2.240", "Si -0.048 -0.750 -0.965", "O -1.412 0.172 -1.075", "N 0.648 -0.229 0.505", "Si -0.038 0.747 1.766", "H 1.426 0.293 -2.352", "H -0.391 -2.183 -1.034", "H -2.083 -0.057 -1.736", "H 1.610 -0.528 0.670", "H -1.376 0.244 2.165", "H -0.198 2.170 1.367", "H 0.881 0.684 2.928"], "the reactants' complex": ["O -0.230 1.765 1.499", "Si -1.716 1.272 0.952", "O -1.830 1.064 -0.631", "N -1.995 -0.181 1.859", "Si -1.319 -0.667 3.369", "O -3.979 2.047 -1.870", "C 0.693 -2.339 0.219", "N 1.815 -1.468 -0.259", "C 1.321 -0.583 -1.363", "C 2.304 -0.619 0.876", "C 2.935 -2.325 -0.764", "O -2.291 -1.275 -1.782", "O -0.246 2.305 -2.310", "O 1.397 3.057 -0.285", "H 0.354 2.277 0.887", "H -2.695 2.316 1.382", "H -4.027 2.985 -1.634", "H -2.723 -0.794 1.490", "H 0.069 -1.191 3.260", "H -2.165 -1.747 3.940", "H -1.271 0.466 4.331", "H -3.179 1.701 -1.378", "H 1.067 -2.977 1.028", "H -0.117 -1.696 0.582", "H 0.347 -2.952 -0.622", "H 0.982 -1.216 -2.191", "H 0.489 0.017 -0.980", "H 2.144 0.064 -1.687", "H 2.644 -1.279 1.682", "H 1.476 0.012 1.217", "H 3.132 0.001 0.512", "H 3.743 -1.672 -1.113", "H 3.285 -2.960 0.058", "H 2.558 -2.941 -1.589", "H -1.487 -1.804 -1.693", "H -2.081 -0.410 -1.321", "H -0.767 3.015 -2.712", "H -0.880 1.833 -1.682", "H 1.393 4.020 -0.184", "H 0.848 2.877 -1.093"], "saddle 1": ["O 0.851 -1.703 3.500", "Si 0.847 -0.227 2.692", "O 2.018 -0.453 1.552", "N -0.775 -0.115 2.128", "Si -2.129 -1.100 2.546", "O 0.784 2.178 1.633", "C -0.092 -2.298 -0.830", "N -0.454 -1.257 -1.846", "C -0.288 -1.823 -3.223", "C 0.440 -0.065 -1.680", "C -1.880 -0.837 -1.647", "O -0.908 2.960 -0.165", "O 1.351 3.301 -1.822", "O 2.730 1.829 0.135", "H 0.835 -2.504 2.957", "H 1.236 0.680 3.785", "H 2.310 0.308 0.999", "H -0.974 0.746 1.620", "H -2.425 -1.109 4.004", "H -1.940 -2.517 2.138", "H -3.316 -0.562 1.833", "H 0.922 2.783 2.374", "H 0.950 -2.594 -0.993", "H -0.761 -3.157 -0.959", "H -0.212 -1.862 0.167", "H -0.948 -2.692 -3.325", "H 0.760 -2.120 -3.352", "H -0.558 -1.050 -3.952", "H 0.300 0.338 -0.673", "H 0.165 0.683 -2.432", "H 1.478 -0.385 -1.820", "H -1.979 -0.411 -0.643", "H -2.130 -0.085 -2.405", "H -2.522 -1.719 -1.755", "H -0.279 2.691 0.596", "H -1.338 3.773 0.134", "H 0.495 3.265 -1.339", "H 1.952 2.797 -1.227", "H 1.946 2.089 0.805", "H 3.538 2.224 0.494"], "intermediate 1": ["O -0.757 -2.925 -1.005", "Si 0.819 -2.446 -0.259", "O 0.050 -2.022 1.207", "N 1.032 -1.251 -1.514", "Si 2.408 -0.255 -1.774", "O 2.387 -1.950 0.490", "C -1.856 3.177 0.664", "N -1.316 1.861 0.196", "C -1.070 1.915 -1.282", "C -0.027 1.568 0.905", "C -2.306 0.776 0.497", "O 0.882 -0.805 3.528", "O -2.524 -1.448 -2.372", "O 3.157 0.031 2.093", "H -1.089 -3.775 -0.686", "H 1.320 -3.853 -0.379", "H -0.914 -2.061 1.128", "H 0.293 -1.180 -2.211", "H 2.654 0.769 -0.725", "H 2.157 0.495 -3.040", "H 3.682 -1.001 -1.963", "H 3.031 0.858 1.605", "H -2.795 3.377 0.133", "H -2.033 3.117 1.744", "H -1.117 3.956 0.440", "H -0.344 2.711 -1.484", "H -0.676 0.945 -1.602", "H -2.021 2.126 -1.785", "H -0.223 1.534 1.983", "H 0.689 2.364 0.669", "H 0.346 0.600 0.557", "H -1.900 -0.174 0.136", "H -2.461 0.739 1.581", "H -3.245 1.009 -0.018", "H 0.540 -1.266 2.726", "H 1.704 -0.391 3.189", "H -1.873 -2.010 -1.867", "H -2.594 -1.872 -3.240", "H 2.882 -0.687 1.452", "H 3.107 -2.560 0.281"], "saddle 2": ["O 0.905 0.816 -1.763", "Si 0.372 -0.727 -2.252", "O 1.934 -1.489 -1.974", "N -1.354 0.166 -2.674", "Si -2.141 -0.353 -4.143", "O -0.392 -1.714 -1.126", "C 1.335 -1.779 2.175", "N 1.444 -0.300 2.391", "C 2.641 0.225 1.657", "C 1.594 -0.018 3.856", "C 0.207 0.375 1.877", "O -2.581 1.894 0.780", "O -0.403 2.984 -0.613", "O -2.722 -0.335 -0.633", "H 1.833 0.813 -1.490", "H 0.470 -1.140 -3.683", "H 2.147 -1.614 -1.037", "H -1.210 1.180 -2.687", "H -2.295 -1.828 -4.095", "H -3.491 0.260 -4.254", "H -1.376 0.008 -5.364", "H -3.605 -0.645 -0.882", "H 1.225 -1.966 1.101", "H 0.454 -2.145 2.716", "H 2.245 -2.256 2.557", "H 3.536 -0.271 2.052", "H 2.700 1.308 1.816", "H 2.521 0.003 0.591", "H 0.710 -0.405 4.376", "H 2.500 -0.520 4.216", "H 1.675 1.066 3.995", "H 0.111 0.161 0.808", "H 0.306 1.454 2.042", "H -0.657 -0.018 2.424", "H -2.707 1.043 0.258", "H -3.383 2.412 0.616", "H 0.043 2.202 -1.007", "H -1.168 2.615 -0.118", "H -2.135 -0.041 -1.659", "H -1.290 -1.421 -0.854"], "the products' complex": ["O -1.944 -1.120 2.706", "Si -2.794 -0.579 1.392", "O -2.402 -1.273 0.010", "N 0.785 -1.458 2.252", "Si 1.561 -2.536 3.369", "O -2.580 1.074 1.373", "C 1.158 0.714 -2.466", "N 1.589 1.110 -1.086", "C 2.553 0.094 -0.552", "C 0.386 1.182 -0.194", "C 2.256 2.451 -1.136", "O -0.184 -2.617 -0.389", "O -2.456 -0.048 -2.269", "O -2.978 2.322 -1.072", "H -0.957 -1.220 2.592", "H -4.213 -0.835 1.772", "H -1.033 -2.092 -0.237", "H 1.179 -0.518 2.187", "H 1.540 -1.910 4.714", "H 0.788 -3.802 3.386", "H 2.977 -2.866 3.041", "H -2.752 1.539 0.520", "H 0.451 1.464 -2.838", "H 2.045 0.670 -3.109", "H 0.675 -0.268 -2.412", "H 2.852 0.395 0.458", "H 3.424 0.059 -1.217", "H 2.052 -0.880 -0.524", "H -0.102 0.203 -0.183", "H -0.297 1.940 -0.593", "H 0.714 1.456 0.815", "H 2.561 2.726 -0.120", "H 1.540 3.181 -1.531", "H 3.132 2.380 -1.793", "H 0.219 -2.218 -1.174", "H 0.645 -1.820 1.299", "H -3.191 -0.422 -2.776", "H -2.456 -0.552 -1.382", "H -2.840 1.501 -1.616", "H -3.903 2.570 -1.218"]}, "run_times": ["search by a learned potential (OrbMol-v2) plus a model of solvation (40 atoms): 1,450 s on 32 vCPUs (Intel Xeon).", "convergence of saddles, with the descents to their ends, by B3LYP-D4 in C-PCM water, in PySCF, 4 runs (40 atoms): 1,277 to 3,599 s each on 16 vCPUs (AMD EPYC, Intel Xeon).", "relaxation of the lowest candidates by B3LYP-D4 in C-PCM water, in PySCF, 3 runs (40 atoms): 1,197 to 1,818 s each on 16 vCPUs (AMD EPYC, Intel Xeon).", "vibrations by B3LYP-D4 in C-PCM water, in PySCF, 5 runs (40 atoms): 1,684 to 2,524 s each on 32 vCPUs (AMD EPYC, Intel Xeon).", "def2-TZVPD single points in PySCF, in four functionals in SMD water, and in ωB97M-V also in C-PCM and a vacuum, 6 runs (40 atoms): 1,267 to 1,735 s each on 8 vCPUs (AMD EPYC, Intel Xeon).", "search by a learned potential (OrbMol-v2) plus a model of solvation, 2 runs (12 to 28 atoms): 86 to 2,044 s each on 16 vCPUs (AMD EPYC).", "relaxation of the lowest candidates by B3LYP-D4 in C-PCM water, in PySCF, 4 runs (3 to 12 atoms): 17 to 125 s each on 4 vCPUs (AMD EPYC).", "vibrations by B3LYP-D4 in C-PCM water, in PySCF, 4 runs (3 to 12 atoms): 7 to 187 s each on 4 vCPUs (AMD EPYC).", "relaxation of the lowest candidates by B3LYP-D4 in C-PCM water, in PySCF (28 atoms): 419 s on 8 vCPUs (AMD EPYC).", "vibrations by B3LYP-D4 in C-PCM water, in PySCF (28 atoms): 659 s on 16 vCPUs (AMD EPYC).", "search by a learned potential (OrbMol-v2) plus a model of solvation, 3 runs (3 to 8 atoms): 10 to 155 s each on 4 vCPUs (AMD EPYC).", "def2-TZVPD single points in PySCF, in four functionals in SMD water, and in ωB97M-V also in C-PCM and a vacuum, 5 runs (3 to 28 atoms): 18 to 758 s each on 4 vCPUs (AMD EPYC)."]}